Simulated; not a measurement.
{"formula": "Sr4V3O10", "space_group": "Immm", "property": "magnetic ground state among collinear orders", "method": {"name": "r²SCAN+U (U = 1 eV on V)", "program": "dft", "known_error": "On oxides and halides with a U in our tests, it told rightly whether a magnet has a net moment or is an antiferromagnet in 158 of 184, missed measured ordered moments by 0.3 μB on average, and gave an order to 10 of 11 that really have none. Its competing phases and elements may have used one too. Put on one zero, their energies agreed within 0.13 meV per atom in nine of ten, but about one magnetic run in fifty ended in another state."}, "notes": ["The moments are spins alone, and a site's is that within a sphere whose radius is about 0.4 of its atom's shortest bond.", "A label such as V1 counts that element's sites, in the structure's order.", "A U can give moments to a compound with one d electron that really has none, as it does the metal SrVO₃, and VO₂, whose ions really pair.", "With a U, an order of the d orbitals can distort a crystal far more than it really does."], "caution": "Some of these results are doubtful; see the notes after them.", "structure": {"cell": {"a": 3.845, "b": 3.898, "c": 27.657}, "sites": [["Sr", "4i", 0, 0, 0.2988], ["Sr", "4i", 0, 0, 0.4307], ["V", "2a", 0, 0, 0], ["V", "4i", 0, 0, 0.1389], ["O", "2b", 0, 0.5, 0.5], ["O", "2d", 0.5, 0, 0.5], ["O", "4i", 0, 0, 0.0718], ["O", "4i", 0, 0, 0.2078], ["O", "4j", 0.5, 0, 0.1389], ["O", "4j", 0.5, 0, 0.3609]], "relaxed_in": "r²SCAN+U (U = 1 eV on V)", "starting_structure": "a calculated one from the Materials Project"}, "values": {"magnetic_order": "antiferromagnetic", "kind_of_order_is_decided_in_this_method": false, "net_moment_μB_per_formula_unit": 0.0, "site_moments_μB": {"V1": [1.01, -1.01], "V2": [0.66, -0.66], "O1": [0.07, -0.07], "O3": [0.05, -0.05]}, "list_of_orders": [{"order": "the ground state's order (spins opposed in none of the V–V pairs at 3.83 Å, half at 3.88 Å and 5/6 at 6.69 Å)", "energy_meV_per_magnetic_atom": -12.9}, {"order": "parallel spins", "energy_meV_per_magnetic_atom": 0}, {"order": "spins opposed in none of the V–V pairs at 3.83 Å, none at 3.88 Å and 1/3 at 6.69 Å", "energy_meV_per_magnetic_atom": 0.1}, {"order": "spins opposed in none of the V–V pairs at 3.83 Å, all at 3.88 Å and 1/6 at 6.69 Å", "energy_meV_per_magnetic_atom": 11.3}, {"order": "spins opposed in all of the V–V pairs at 3.83 Å, all at 3.88 Å and 5/6 at 6.69 Å", "energy_meV_per_magnetic_atom": 16.1}]}, "ground_state": {"method": "r²SCAN+U", "program": "dft", "energy_above_hull_meV_per_atom": 10}, "notes_on_the_results": {"notes": ["By their coarse meshes of k-points, the list's energies can be several meV off.", "In r²SCAN the crystal comes out ferromagnetic instead.", "The crystal's structure is within 0.1 Å of space group I4/mmm.", "The crystal's relaxation began in space group I4/mmm with 17 atoms in the primitive cell, and didn't keep that symmetry.", "The magnetic order is undecided, since the states that were compared may fill their orbitals differently. The values are for the one that ends lowest. Spins are parallel out to 3.84 Å, and opposed in all of the V1–V1 pairs at 3.90 Å and in all of the V2–V2 pairs at 3.90 Å. The pairs that O bridges at over 140° are V–O–V at 3.84 Å (180°), all parallel; and V–O–V at 3.90 Å (180°), all opposed.", "This is the lowest state found from ten collinear starts. The list's distances and energies, per V, are from rougher runs with fewer k-points, on the structure relaxed from parallel spins. With the two compared states relaxed and with the full k-points, this state lies 20 meV per V below parallel spins. The list leaves out further states, from +14.0 up.", "This order drops a symmetry axis through the V ions, whose partly filled d level can then take a filling of its orbitals that parallel spins may have missed. So its difference from parallel spins may not be a coupling of the spins, and the order is in doubt.", "The electrons with a U may settle in several states, and this is the lowest that a search found in this cell. The orbitals with a U have less symmetry than the starting structure, and the atoms were free to follow.", "The crystal comes out as a metal with its U, which suits insulators: a U favours moments, and an order of charges or orbitals that would open a gap can be missed."]}}